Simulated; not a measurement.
{"formula": "CuAu2Al2", "space_group": "Pmmn", "property": "plasma frequency and Fermi velocity", "method": {"name": "r²SCAN", "program": "The DFT code and BoltzTraP2 26.3.1", "known_error": "In our tests on 28 metals, its plasma frequencies missed the measured ones by 13% in the median and were mostly too high, most of all in the magnets Fe and FeSn, at 1.7 and 2.6 times the measured."}, "notes": ["BoltzTraP2 interpolated the bands from 3728 irreducible k-points. The sums over the Fermi surface are at 300 K, without spin–orbit coupling. The plasma frequency is Drude's, unscreened. All electrons are taken to have one mean free path λ, which isn't calculated. Correlations that make electrons heavier are left out."], "structure": {"origin_choice": 2, "cell": {"a": 4.279, "b": 4.301, "c": 9.089}, "sites": [["Cu", "2a", 0.25, 0.25, 0.1811], ["Au", "2b", 0.25, 0.75, 0.3449], ["Au", "2b", 0.25, 0.75, 0.9949], ["Al", "2a", 0.25, 0.25, 0.493], ["Al", "2a", 0.25, 0.25, 0.8227]], "relaxed_in": "r²SCAN", "starting_structure": "a calculated one from the Alexandria database"}, "values": {"plasma_frequency_eV": 7.2, "rms_fermi_velocity_1e5_m_per_s": 10.4, "resistivity_times_mean_free_path_1e-16_ohm_m2": 10.2, "lowest_plasma_frequency_eV": 6.2, "highest_plasma_frequency_eV": 7.72, "resistivity_times_mean_free_path_along_best_axis_1e-16_ohm_m2": 9.0, "resistivity_times_mean_free_path_along_worst_axis_1e-16_ohm_m2": 13.6}, "ground_state": {"method": "r²SCAN", "program": "dft", "energy_above_hull_meV_per_atom": 48, "magnetic_order": "none"}, "notes_on_the_results": {"notes": ["The plasma frequency is 7.72 eV along a, 7.57 along b and 6.20 along c, with a root mean square of 7.20. On their own k-mesh, these sums have 0.31 states per eV and atom at the Fermi level.", "The resistivity times λ is 9.00 × 10⁻¹⁶ Ω m² along a, 9.11 along b and 13.6 along c, with a harmonic mean of 10.2."]}, "run_times": {"this_property": ["r²SCAN single point with band energies, 12 runs (10 atoms, 294 k-points): from 8 s (bands at 92 k-points) to 24 s (bands at 1,243 k-points) on 16 vCPUs (AMD EPYC), summing to 3.1 min.", "BoltzTraP2, band interpolation and Boltzmann transport, 4 runs (10 atoms, 6 bands): from 10 s (512 irreducible k-points) to 19 s (1,397 irreducible k-points) on 4 vCPUs (AMD EPYC), summing to 53 s.", "BoltzTraP2, band interpolation and Boltzmann transport (10 atoms, 6 bands, 3,728 irreducible k-points): 52 s on 32 vCPUs (AMD EPYC).", "Together these used 81 vCPU-minutes."]}}